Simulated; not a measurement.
{"formula": "Ba2Zn3Al2", "space_group": "C2/m", "property": "orbital make-up of the electronic states", "method": {"name": "r²SCAN, with Löwdin's projections of the states", "program": "our DFT code", "known_error": "In our tests on 61 crystals, our DFT code and VASP agreed within 0.05 eV on a centre and 1 point on a share nine times in ten, but another choice of orbitals often changes a share by 10 to 60% of itself, and typically moves a centre by 0.1 eV, or by 0.3 for an early metal's d and 0.7 for a metal's p."}, "notes": ["Our DFT code projects the states on free atoms' orbitals, made orthogonal by Löwdin's method, and our own script averages over energy, so counts and shares are approximate.", "A shell's centre is the mean energy of the middle 80% of its filled states, over all its element's atoms, and its marks are the means around their 10% and 90% points. Its count includes its share of the bonds, so a formally empty shell has one too.", "In our tests against measurement (in arXiv:1505.05245 and arXiv:2007.11150), r²SCAN put the d states of Zn and Cd 1.6 to 3.2 eV too high.", "Energies are from the Fermi level, and states are counted down to −17 eV. A shell may have gaps between its marks, so its centre is a mean and needn't be a level. Weight in a distant band can pull a mark far out, and the centre too.", "Densities of states are of both spins, and are converged to about 5%, except beside narrow peaks and in dips. Those at the Fermi level are averaged over about 0.1 eV, so beside a steep edge they take in its tail.", "The rest of the states lies in shells that aren't named, such as most elements' outer s, or in no orbital, as between the atoms. Most metals' empty p shells aren't projected on, so their neighbours' counts and shares take in part of that weight.", "The empty d shell of Ba is projected on for the shares, and not for the counts.", "The d shell of Ba is wide enough to take in part of the neighbours' states, so its weight at the Fermi level can be too high.", "These states are calculated without spin–orbit coupling, which would split Ba 5p."], "structure": {"cell": {"a": 12.144, "b": 4.523, "c": 7.128, "beta": 116.49}, "sites": [["Ba", "4i", 0.3554, 0, 0.1978], ["Zn", "2a", 0, 0, 0], ["Zn", "4i", 0.0849, 0, 0.405], ["Al", "4i", 0.3219, 0, 0.6586]], "relaxed_in": "r²SCAN", "starting_structure": "a calculated one from the Alexandria database"}, "values": {"filled_shells": {"Ba 5p": {"electrons_per_atom": 6.0, "centre_eV": -13.78, "lower_mark_eV": -14.3, "upper_mark_eV": -13.3}, "Zn 3d": {"electrons_per_atom": 10.0, "centre_eV": -7.32, "lower_mark_eV": -7.6, "upper_mark_eV": -7.0}, "Al 3p": {"electrons_per_atom": 3.0, "centre_eV": -2.09, "lower_mark_eV": -6.7, "upper_mark_eV": -0.3}}, "states_at_the_fermi_level_per_eV_per_atom": 0.57, "mean_states_per_eV_per_atom_in_ranges_from_the_fermi_level": {"−1.5 to 0 eV": 0.56, "−0.3 to 0 eV": 0.57, "0 to 0.3 eV": 0.52, "0 to 1.5 eV": 0.48}, "shares_at_the_fermi_level_percent": {"Al 3p": 38, "Ba 5d": 37, "Zn 3d": 1, "the rest": 24}, "states_at_the_fermi_level_per_eV_per_atom_of_its_element": {"Ba 5d": 0.74, "Zn 3d": 0.011, "Al 3p": 0.77}}, "ground_state": {"method": "r²SCAN", "program": "our DFT code", "energy_above_hull_meV_per_atom": 116, "magnetic_order": "none"}, "notes_on_the_results": {"notes": ["Within 1.5 eV of the Fermi level the density of states, per eV and atom and averaged over about 0.1 eV, is highest (0.72) at −1.00 eV. Within 1.5 eV of the Fermi level it is lowest (0.31) at the lower end of that range."]}, "run_times": {"this_property": ["Our DFT code, r²SCAN single point with density of states, 2 runs (7 atoms, 486 k-points, 2,816-point k-mesh for the density of states): 19 to 29 s each on 16 vCPUs (AMD EPYC).", "Of these, the runs added for the analysis of the shells (methods run: r²SCAN) used 5.1 vCPU-minutes.", "Of these, the runs added for the analysis of the Fermi level (methods run: r²SCAN) used 7.7 vCPU-minutes.", "A calculation may also rest on runs that weren't added for it."]}}